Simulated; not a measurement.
{"formula": "Ir4GaAl3", "space_group": "P4/mmm", "property": "orbital make-up of the electronic states", "method": {"name": "r²SCAN, with Löwdin's projections of the states", "program": "our DFT code", "known_error": "In our tests on 61 crystals, our DFT code and VASP agreed within 0.05 eV on a centre and 1 point on a share nine times in ten, but another choice of orbitals often changes a share by 10 to 60% of itself, and typically moves a centre by 0.1 eV, or by 0.3 for an early metal's d and 0.7 for a metal's p."}, "notes": ["Our DFT code projects the states on free atoms' orbitals, made orthogonal by Löwdin's method, and our own script averages over energy, so counts and shares are approximate.", "A shell's centre is the mean energy of the middle 80% of its filled states, over all its element's atoms, and its marks are the means around their 10% and 90% points. Its count includes its share of the bonds, so a formally empty shell has one too.", "Energies are from the Fermi level, and states are counted down to −12 eV, or −17 for Ga 4s, Ga 4p and Al 3p. A shell may have gaps between its marks, so its centre is a mean and needn't be a level. Weight in a distant band can pull a mark far out, and the centre too.", "Densities of states are of both spins, and are converged to about 5%, except beside narrow peaks and in dips. Those at the Fermi level are averaged over about 0.1 eV, so beside a steep edge they take in its tail.", "The rest of the states lies in shells that aren't named, such as most elements' outer s, or in no orbital, as between the atoms. Most metals' empty p shells aren't projected on, so their neighbours' counts and shares take in part of that weight.", "These states are calculated without spin–orbit coupling, which would split Ir 5d."], "structure": {"cell": {"a": 3.002, "c": 12}, "sites": [["Ir", "2g", 0, 0, 0.1266], ["Ir", "2g", 0, 0, 0.3755], ["Ga", "1c", 0.5, 0.5, 0], ["Al", "1d", 0.5, 0.5, 0.5], ["Al", "2h", 0.5, 0.5, 0.2511]], "relaxed_in": "r²SCAN", "starting_structure": "a calculated one from the Alexandria database"}, "values": {"filled_shells": {"Ir 5d": {"electrons_per_atom": 8.2, "centre_eV": -4.19, "lower_mark_eV": -7.0, "upper_mark_eV": -2.2}, "Ga 4s": {"electrons_per_atom": 1.0, "centre_eV": -9.28, "lower_mark_eV": -11.9, "upper_mark_eV": -6.1}, "Ga 4p": {"electrons_per_atom": 2.2, "centre_eV": -5.95, "lower_mark_eV": -10.2, "upper_mark_eV": -2.4}, "Al 3p": {"electrons_per_atom": 2.1, "centre_eV": -5.82, "lower_mark_eV": -9.7, "upper_mark_eV": -2.4}}, "states_at_the_fermi_level_per_eV_per_atom": 0.2, "mean_states_per_eV_per_atom_in_ranges_from_the_fermi_level": {"−1.5 to 0 eV": 0.13, "−0.3 to 0 eV": 0.15, "0 to 0.3 eV": 0.54, "0 to 1.5 eV": 0.48}, "shares_at_the_fermi_level_percent": {"Ir 5d": 76, "Al 3p": 12, "Ga 4p": 4, "the rest": 7}, "states_at_the_fermi_level_per_eV_per_atom_of_its_element": {"Ir 5d": 0.3, "Ga 4s": 0.007, "Ga 4p": 0.071, "Al 3p": 0.065}}, "ground_state": {"method": "r²SCAN", "program": "our DFT code", "energy_above_hull_meV_per_atom": 6, "magnetic_order": "none"}, "notes_on_the_results": {"notes": ["Within 1.5 eV of the Fermi level the density of states, per eV and atom and averaged over about 0.1 eV, is highest (0.92) at +0.30 eV. It stays above half of that from +0.12 to +0.78 eV. Within 1.5 eV of the Fermi level it is lowest (0.090) at −0.40 eV."]}, "run_times": {"this_property": ["Our DFT code, r²SCAN single point with density of states (8 atoms, 432 k-points, 2,904-point k-mesh for the density of states): 12 s on 16 vCPUs (AMD EPYC)."]}}